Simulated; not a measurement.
{"formula": "C18H6Mg3O12", "space_group": "R-3", "property": "orbital make-up of the electronic states", "method": {"name": "r²SCAN+rVV10, with Löwdin's projections of the states", "program": "our DFT code", "known_error": "In our tests on 61 crystals, our DFT code and VASP agreed within 0.05 eV on a centre and 1 point on a share nine times in ten, but another choice of orbitals often changes a share by 10 to 60% of itself, and typically moves a centre by 0.1 eV, or by 0.3 for an early metal's d and 0.7 for a metal's p."}, "notes": ["Our DFT code projects the states on free atoms' orbitals, made orthogonal by Löwdin's method, and our own script averages over energy, so counts and shares are approximate.", "A shell's centre is the mean energy of the middle 80% of its filled states, over all its element's atoms, and its marks are the means around their 10% and 90% points. Its count includes its share of the bonds, so a formally empty shell has one too.", "What a shell has below the lowest energy that is counted, as in the 2s bands of N, O and F, is left out, so its count can be short.", "Energies are from the valence-band top, and states are counted down to −12 eV. A shell may have gaps between its marks, so its centre is a mean and needn't be a level. Weight in a distant band can pull a mark far out, and the centre too.", "The shares of the highest filled and the lowest empty state are means over any states that are degenerate with them. Those within 0.3 eV can differ, since a flatter band nearby can outweigh that state.", "The rest of the states lies in shells that aren't named, such as most elements' outer s, or in no orbital, as between the atoms. Most metals' empty p shells aren't projected on, so their neighbours' counts and shares take in part of that weight.", "The remaining notes are on the crystal's structure and ground state.", "The gap in r²SCAN+rVV10 is typically 20 to 30% too narrow, by our tests."], "values": {"filled_shells": {"H 1s": {"electrons_per_atom": 0.7, "centre_eV": -5.18, "lower_mark_eV": -9.7, "upper_mark_eV": -2.9}, "C 2p": {"electrons_per_atom": 2.5, "centre_eV": -4.61, "lower_mark_eV": -9.4, "upper_mark_eV": -0.5}, "O 2p": {"electrons_per_atom": 4.9, "centre_eV": -3.02, "lower_mark_eV": -7.3, "upper_mark_eV": -0.4}}, "shares_within_0.3_eV_of_the_valence_band_top_percent": {"O 2p": 57, "C 2p": 41, "the rest": 2}, "shares_within_0.3_eV_of_the_conduction_band_bottom_percent": {"C 2p": 78, "O 2p": 17, "the rest": 4}, "shares_of_the_highest_filled_state_percent": {"C 2p": 62, "O 2p": 37, "the rest": 1}, "shares_of_the_lowest_empty_state_percent": {"C 2p": 78, "O 2p": 18, "the rest": 4}}, "structure": {"cell": {"a": 8.488, "c": 17.841}, "sites": [["Mg", "3a", 0, 0, 0], ["Mg", "6c", 0, 0, 0.1619], ["H", "18f", 0.0038, 0.2934, 0.41], ["C", "18f", 0.0017, 0.1649, 0.4059], ["C", "18f", 0.0022, 0.1653, 0.5938], ["C", "18f", 0.0021, 0.3294, 0.9123], ["O", "18f", 0.0024, 0.2, 0.2197], ["O", "18f", 0.0034, 0.1815, 0.9233]], "relaxed_in": "r²SCAN+rVV10", "starting_structure": "a measured one from the Crystallography Open Database"}, "ground_state": {"method": "r²SCAN+rVV10", "program": "our DFT code", "energy_above_hull_meV_per_atom": 174, "magnetic_order": "none"}, "notes_on_the_results": {"notes": ["The remaining notes are on the crystal's structure and ground state.", "The crystal's relaxation began in space group P-1 with 39 atoms in the primitive cell, and ended within 0.03 Å of the higher symmetry of space group R-3."]}, "run_times": {"this_property": ["Our DFT code, r²SCAN+rVV10 single point with density of states (39 atoms, 4×4×4 k-mesh, 8×8×8 k-mesh for the density of states): 1.7 min on 16 vCPUs (AMD EPYC)."]}}